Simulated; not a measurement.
{"formula": "BaFe2(SeO3)4", "space_group": "P2/c", "property": "magnetic ordering temperature, exchange couplings and magnons", "method": {"name": "r²SCAN+U (U = 2.5 eV on Fe) fit to collinear orders' energies, with a classical Monte Carlo", "program": "The DFT code and UppASD 6.0.2", "known_error": "On oxides and fluorides with a U it was mostly too low, and came within a quarter of the measured ordering temperature for 7 of 9 in our first test but only 1 of 11 in a second, where it gave 0.1 to 2 times the measured one, and it was far too high for a ferromagnetic iodide."}, "notes": ["The couplings are from the energies of collinear orders, with the relaxed crystal held. 21 runs were made, in cells of up to 76 atoms. The k-meshes have 12 to 18 points.", "The magnons are from linear spin-wave theory without anisotropy.", "The Curie–Weiss temperature is much rougher than an ordering temperature, and can have the wrong sign where couplings compete.", "A coupling's neighbours are the number of such pairs that an atom of its first site has, on average.", "With the same couplings, quantum spins S would have mean-field and Curie–Weiss temperatures (S + 1)/S times as large as these classical ones.", "With a U the couplings and magnons may still be too strong. Classical spins order too low, which can hide that in the temperature.", "An element's sites are numbered as they come in the structure.", "The remaining notes are on the crystal's structure and ground state.", "In our tests on oxides, the gap in r²SCAN with a U missed measured ones by 0.5 eV on average, and was about as often too wide as too narrow.", "r²SCAN+U can choose the wrong magnetic order, or give one to a crystal that really has none."], "structure": {"cell": {"a": 10.147, "b": 5.262, "c": 13.892, "beta": 130.37}, "sites": [["Ba", "2e", 0, 0.4333, 0.25], ["Fe", "2a", 0, 0, 0], ["Fe", "2b", 0.5, 0.5, 0], ["Se", "4g", 0.2529, 0.4946, 0.095], ["Se", "4g", 0.342, 0.0075, 0.8179], ["O", "4g", 0.0907, 0.3124, 0.9689], ["O", "4g", 0.1382, 0.0784, 0.1852], ["O", "4g", 0.1857, 0.2112, 0.5281], ["O", "4g", 0.2962, 0.2881, 0.852], ["O", "4g", 0.3501, 0.1938, 0.4178], ["O", "4g", 0.4214, 0.4481, 0.099]], "relaxed_in": "r²SCAN+U (U = 2.5 eV on Fe)", "starting_structure": "a measured one from the Crystallography Open Database"}, "values": {"neel_temperature_K": 22, "mean_field_temperature_K": 38, "curie_weiss_temperature_K": -65, "model_keeps_the_order": true, "magnon_bandwidth_meV": 5.0, "fastest_magnon_speed_km_per_s": 2.9, "slowest_magnon_speed_km_per_s": 1.5, "mean_spins_with_what_they_induce_μB": {"Fe1": 5.0, "Fe2": 5.0}, "chief_couplings": [{"pair": "Fe1–Fe1", "distance_Å": 5.26, "neighbours": 2, "spins": "opposed", "J_meV": -2.85}, {"pair": "Fe1–Fe1", "distance_Å": 7.74, "neighbours": 2, "spins": "opposed", "J_meV": -0.03}, {"pair": "Fe1–Fe1", "distance_Å": 9.36, "neighbours": 4, "spins": "parallel", "J_meV": -0.01}, {"pair": "Fe2–Fe2", "distance_Å": 5.26, "neighbours": 2, "spins": "opposed", "J_meV": -2.21}, {"pair": "Fe2–Fe2", "distance_Å": 6.95, "neighbours": 2, "spins": "opposed", "J_meV": -0.04}, {"pair": "Fe2–Fe2", "distance_Å": 7.74, "neighbours": 2, "spins": "parallel", "J_meV": -0.01}, {"pair": "Fe2–Fe2", "distance_Å": 8.71, "neighbours": 4, "spins": "parallel", "J_meV": -0.03}, {"pair": "Fe1–Fe2", "distance_Å": 5.71, "neighbours": 2, "spins": "opposed", "J_meV": -1.29}, {"pair": "Fe1–Fe2", "distance_Å": 5.71, "neighbours": 2, "spins": "parallel", "J_meV": -0.39}, {"pair": "Fe1–Fe2", "distance_Å": 5.94, "neighbours": 2, "spins": "opposed", "J_meV": -2.8}, {"pair": "Fe1–Fe2", "distance_Å": 5.94, "neighbours": 2, "spins": "parallel", "J_meV": -1.37}]}, "ground_state": {"method": "r²SCAN+U", "program": "dft", "energy_above_hull_meV_per_atom": 0, "magnetic_order": "antiferromagnetic"}, "notes_on_the_results": {"notes": ["They are fitted to E = −Σ J e·e over pairs of unit vectors, so a positive J favours parallel spins. There are 14 couplings, out to 9.4 Å, which take in those of longer bonds. Of the couplings, 3 are too small to tell from none, and taken as none. The fit misses the energies by 0.01 meV per spin, where those energies span 13 meV per spin.", "All of one atom's couplings add up to: Fe1 +10.4, Fe2 +9.03 meV. In such a sum each counts as positive where it favours this order. In the model, parallel spins lie 13 meV per spin above this order, with the structure held.", "In the model this order is stable against every small turn, so no spiral, canting or other order lies lower."]}, "run_times": {"this_property": ["r²SCAN+U single point, 21 runs (spin-polarised): from 15 s (38 atoms, 18 k-points) to 67 s (76 atoms, 16 k-points) on 16 vCPUs (AMD EPYC), summing to 12 min.", "UppASD, classical Heisenberg Monte Carlo temperature scan with the model's ground state and spin waves (8 spins and 68 couplings per cell, supercells of some thousands of spins): 15 s on 16 vCPUs (Intel Xeon).", "Together these used 3.2 vCPU-hours."]}}